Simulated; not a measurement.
{"step": "RuH2(PF3)* → RuH2* + PF3*", "face": "RuAl(100)", "about": "Part of a network of reactions for the thermal atomic layer deposition of RuAl on itself. The slab was cut from the crystal at rev-vdW-DF2's lattice (a = 2.993 Å), and is 8.8 Å thick, with its lowest 57% of atoms held and Al outermost. In rev-vdW-DF2 it had the lowest surface energy of 8 endings of 5 low-index faces that aren't polar, each in its smallest cell, at chemical potentials midway between those of the film's equilibria with its two neighbouring solids. In rev-vdW-DF2's tests of this slab with Cl, CO and an adatom, a finer k-mesh than the energies' moved an energy of adsorption by up to 0.02 eV (0.9%), a wider cell (where the site was the same) by 0.02 eV (0.9%), and more held layers by 0.02 eV (1.2%), where the percentages are of those energies' mean size.", "method": "Plane-wave PAW DFT in our DFT code. rev-vdW-DF2 made the structures and vibrations, from starts that learned potentials proposed, and r²SCAN+rVV10, optB88-vdW and RPBE are single points on those structures. optB88-vdW is close kin to rev-vdW-DF2, so their agreement shows little, and RPBE has no dispersion, so it binds large fragments too weakly. A star marks what is adsorbed. Each fragment is alone in its cell on a clean face, where a film that grows is crowded and rough. Energies are electronic, with no zero-point energy unless they say so. The slab is Al48Ru36, with its lowest 48 atoms held, in a cell of 1.07 nm² by 27.5 Å, with a dipole correction. Its k-mesh is 2×2 shifted for structures and 3×3 for energies, which are extrapolated from a Gaussian smearing of 0.2 eV. Each energy had a search for lower electronic states. rev-vdW-DF2's also tested for a magnet, and the other methods have spin only where it found one. Wavenumbers are with the slab held still, so by the reduced mass the stretch of a bond to one of its atoms is too low, by up to about half where that atom is much the lighter. Reactants and products are each at their lowest found, and apart, from runs that aren't among those timed here. Atoms count as bonded within 1.22 times the sum of their covalent radii plus 0.1 Å, and hollows of different stacking aren't told apart.", "search": "The learned potential PET-MAD began 18 scans and 40 guesses with the bonds half made, and refined the lowest, which it also tried at 24 other places. Another learned potential climbed from 32 copies of the lowest tops. DFT tried 4 of the lowest paths, and a lower one may exist. Moves between sites and conformers are taken to be faster than the step. One calculator jumped between all these structures, which is the likely cause of any warning on its trajectory's energy.", "known_errors": ["Against 15 barriers of small molecules on Ru, Rh, Ir and NiAl, derived from measurements (three are those of functionals that match molecular beams, one of them RPBE), the mean absolute error was 0.41 eV (46% of the mean size) in rev-vdW-DF2, 0.50 (55%) in r²SCAN+rVV10, 0.35 (39%) in optB88-vdW and 0.16 (18%) in RPBE. On average rev-vdW-DF2 put the 7 from the gas 0.56 eV (77%) too low, the 5 splittings on the surface 0.29 eV (31%) too low and the 3 recombinations 0.28 eV (22%) too high. In rev-vdW-DF2, 29 differences between them of over 0.2 eV (0.87 on average) were 58% off, and 86% had the right sign. So rev-vdW-DF2 missed our pass mark (0.2 eV and 25%, with differences under 50% off and 85% right in sign). RPBE met it. Trends between faces are barely tested. No measured case had a halogen, a precursor or a large ligand, or was on Mo or a silicide.", "In all 26 whole reactions that were checked against tabulated enthalpies (of metal halides, carbonyls and RuO₄), all four methods put the way from the gaseous precursor to the film too far uphill, by a mean 1.6 to 1.9 eV a molecule (47% to 57% of the mean size). Their spread doesn't show this error, and how it's shared among the steps is unknown.", "A random 162 steps were searched again on PET-MAD alone, about three times as hard and from another seed. In rev-vdW-DF2 its top was over 0.1 eV lower (about 14% of a typical barrier) in 24, and that much higher in 11. Only 10 of the lower ones were converged saddles that lead to the products, and those were at most 0.5 eV lower.", "As a test of the program alone, VASP made r²SCAN+rVV10 single points on the same structures for 1099 steps of smaller fragments without spin. Its barriers differed from our DFT code's by a mean 0.004 eV (0.6% of their mean size), and by at most 0.03."], "outcome": "The top is a saddle that was converged on DFT's forces, with a negative curvature along its mode. DFT relaxations from its two sides gave the structures before and after it. Those could stop at 0.05 eV/Å, so either may be a shelf and no true minimum.", "top_above_the_reactants_eV": {"rev-vdW-DF2": 1.72, "r²SCAN+rVV10": 1.94, "optB88-vdW": 1.64, "RPBE": 1.72, "range": "0.30 eV, 17% of their mean size (0.30 eV without RPBE)"}, "rates": {"about": "By transition-state theory, at kT/h over the highest in free energy of the top and the two sides, with no tunnelling, diffusion or count of equivalent paths. Where two fragments meet, a constant is per site, and is to be multiplied by both coverages. The adsorbate's atoms vibrate harmonically on a rigid slab, with imaginary modes and those under 50 cm⁻¹ raised to that, which understates the entropy of what is loosely bound.", "°C": [200, 300, 400], "forward": {"rev-vdW-DF2_zero_point_change_to_the_top_eV": -0.05, "rev-vdW-DF2_prefactor_over_the_top_at_300_°C_per_s": "4.0e+13", "log10_rate_constant_per_s": {"rev-vdW-DF2": [-4.3, -1.1, 1.1], "r²SCAN+rVV10": [-6.6, -3.0, -0.5], "optB88-vdW": [-3.4, -0.4, 1.7], "RPBE": [-4.3, -1.1, 1.1], "range": [3.2, 2.6, 2.2], "range_without_RPBE": [3.2, 2.6, 2.2]}}, "backward": {"rev-vdW-DF2_zero_point_change_to_the_top_eV": 0.04, "rev-vdW-DF2_prefactor_over_the_top_at_300_°C_per_s": "1.8e+13", "log10_rate_constant_per_s": {"rev-vdW-DF2": [-2.6, 0.1, 2.1], "r²SCAN+rVV10": [-0.3, 2.1, 3.7], "optB88-vdW": [-3.4, -0.5, 1.5], "RPBE": [-1.3, 1.2, 3.0], "range": [3.1, 2.6, 2.2], "range_without_RPBE": [3.1, 2.6, 2.2]}}}, "in_rev-vdW-DF2": {"apart": {"RuH2(PF3)*": "Ru to 4 Al and 1 Ru; H to 1 Al (×2)", "RuH2*": "Ru to 4 Al and 1 Ru; H to 1 Al (×2)", "PF3*": "P to 4 Al; F to 1 Al (×2)"}, "along_the_path": {"before": {"eV_against_the_top_on_the_structures_mesh": -1.7, "parting_Ru1–P3_Å": 2.17, "bonded": "Ru to 4 Al and 1 Ru; H to 1 Al (×2)"}, "top": {"eV_against_the_top_on_the_structures_mesh": 0.0, "parting_Ru1–P3_Å": 3.68, "bonded": "Ru to 4 Al and 1 Ru; H to 1 Al (×2)"}, "after": {"eV_against_the_top_on_the_structures_mesh": -0.21, "parting_Ru1–P3_Å": 4.71, "bonded": "Ru to 4 Al and 1 Ru; P to 1 Al; H to 1 Al (×2)"}}, "at_the_top": {"bonds_to_the_slab_Å": {"Ru1–Al(s)": [2.49, 2.52, 2.54, 2.55], "Ru1–Ru(s)": [3.02], "H6–Al(s)": [1.76], "H7–Al(s)": [1.77]}, "own_bonds_Å": {"F2–P3": 1.6, "P3–F4": 1.6, "P3–F5": 1.6, "Ru1–H6": 1.74, "Ru1–H7": 1.73}, "bader_charge_e": -2.4, "bader_charges_e": {"Ru1": -1.1, "F2": -0.8, "P3": 2.22, "F4": -0.81, "F5": -0.8, "H6": -0.57, "H7": -0.55}, "work_function_eV": {"clean": 3.36, "with_it": 4.19}, "d_band_centre_of_the_bonded_atoms_when_clean_eV": -1.24, "largest_move_of_a_slab_atom_Å": 0.18, "wavenumbers_cm-1": "38i 21 40 46 49 88 118 121 203 305 317 321 441 597 758 759 771 1130 1289 1426 1653", "structure_Å": "Ru1 0.00 0.00 1.63; F2 1.45 -1.89 4.04; P3 2.39 -2.49 2.90; F4 3.56 -1.39 2.99; F5 3.10 -3.59 3.83; H6 -1.68 -0.36 1.87; H7 1.66 0.43 1.87; Ru(s) -0.03 0.05 -1.39; Al(s) -2.03 -0.35 0.14; Al(s) 0.37 -1.93 0.10; Al(s) 1.98 0.44 0.13; Al(s) -0.41 2.02 0.13"}}, "run_times": ["a search for a fragment's poses with the learned potential PET-MAD (91 atoms): 1,141 s on 16 vCPUs (Intel Xeon).", "a search for a step's saddles with the learned potential PET-MAD (91 atoms): 2,189 s on 16 vCPUs (Intel Xeon).", "rev-vdW-DF2 search for a saddle and its ends in our DFT code, with the learned potential PET-MAD choosing the steps, 2 runs (91 atoms): 624 to 761 s each on 16 vCPUs (AMD EPYC).", "rev-vdW-DF2 relaxation of a slab in our DFT code (84 atoms): 28 s on 16 vCPUs (AMD EPYC).", "rev-vdW-DF2 single point on a slab in our DFT code, with a search for lower electronic states, 3 runs (84 to 91 atoms): 16 to 381 s each on 16 vCPUs (AMD EPYC, Intel Xeon).", "r²SCAN+rVV10 single point on a slab in our DFT code, with a search for lower electronic states, 2 runs (84 to 91 atoms): 105 to 190 s each on 16 vCPUs (AMD EPYC).", "optB88-vdW single point on a slab in our DFT code, with a search for lower electronic states, 2 runs (84 to 91 atoms): 30 to 56 s each on 16 vCPUs (AMD EPYC, Intel Xeon).", "RPBE single point on a slab in our DFT code, with a search for lower electronic states, 2 runs (84 to 91 atoms): 25 to 41 s each on 16 vCPUs (AMD EPYC).", "searches for saddles and their ends with a learned potential, and not DFT (91 atoms): 21 s on one shared H100.", "rev-vdW-DF2 force constants of an adsorbate by finite differences in our DFT code, 2 runs (91 atoms): 261 to 565 s each on 16 vCPUs (AMD EPYC, Intel Xeon)."]}